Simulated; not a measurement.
{"formula": "C16H18ClN3O", "space_group": "P-1", "property": "electric field gradients and quadrupole couplings", "method": {"name": "r²SCAN+rVV10", "program": "dft", "known_error": "In our tests on 74 crystals, 83 quadrupole couplings of various elements lay typically 10% from the measured ones, and within 25% four times in five, though small ones can be far off."}, "notes": ["The gradients are for atoms at rest. Vzz is the tensor's principal value of largest size. A coupling is the size of eQVzz/h, for the isotope's tabulated quadrupole moment Q (Stone, IAEA, INDC(NDS)-0833, 2021). A site's number counts its element's sites in the structure's order.", "Our tests had no ²H, and no ¹⁴N in a molecule. Where water or a CH₃, NH₃ or NH₄ group turns, a measured coupling is an average, and can be far smaller.", "The remaining notes are on the crystal's structure and ground state.", "In a crystal of molecules, the gap in r²SCAN+rVV10 was typically 35 to 45% narrower than by G₀W₀ in our tests."], "caution": "Some of these results are doubtful; see the notes after them.", "values": {"sites": {"C1": {"Vzz_1e21_V_per_m2": -0.44, "asymmetry": 0.04}, "C2": {"Vzz_1e21_V_per_m2": 0.57, "asymmetry": 0.7}, "C3": {"Vzz_1e21_V_per_m2": 0.79, "asymmetry": 0.9}, "C4": {"Vzz_1e21_V_per_m2": 2.31, "asymmetry": 0.2}, "C5": {"Vzz_1e21_V_per_m2": 0.91, "asymmetry": 0.09}, "C6": {"Vzz_1e21_V_per_m2": 2.12, "asymmetry": 0.38}, "C7": {"Vzz_1e21_V_per_m2": 0.56, "asymmetry": 0.79}, "C8": {"Vzz_1e21_V_per_m2": -2.5, "asymmetry": 0.27}, "C9": {"Vzz_1e21_V_per_m2": 3.09, "asymmetry": 0.27}, "C10": {"Vzz_1e21_V_per_m2": -0.59, "asymmetry": 0.43}, "C11": {"Vzz_1e21_V_per_m2": 2.94, "asymmetry": 0.53}, "C12": {"Vzz_1e21_V_per_m2": 2.14, "asymmetry": 0.11}, "C13": {"Vzz_1e21_V_per_m2": -1.69, "asymmetry": 0.79}, "C14": {"Vzz_1e21_V_per_m2": 1.57, "asymmetry": 0.05}, "C15": {"Vzz_1e21_V_per_m2": 3.54, "asymmetry": 0.85}, "C16": {"Vzz_1e21_V_per_m2": 1.85, "asymmetry": 0.14}, "H1": {"Vzz_1e21_V_per_m2": 2.84, "asymmetry": 0.06, "isotope": "2H", "quadrupole_coupling_size_MHz": 0.196, "highest_NQR_line_MHz": 0.15}, "H2": {"Vzz_1e21_V_per_m2": 2.76, "asymmetry": 0.01, "isotope": "2H", "quadrupole_coupling_size_MHz": 0.19, "highest_NQR_line_MHz": 0.144}, "H3": {"Vzz_1e21_V_per_m2": 2.79, "asymmetry": 0.02, "isotope": "2H", "quadrupole_coupling_size_MHz": 0.193, "highest_NQR_line_MHz": 0.146}, "H4": {"Vzz_1e21_V_per_m2": 2.76, "asymmetry": 0.07, "isotope": "2H", "quadrupole_coupling_size_MHz": 0.191, "highest_NQR_line_MHz": 0.146}, "H5": {"Vzz_1e21_V_per_m2": 2.53, "asymmetry": 0.03, "isotope": "2H", "quadrupole_coupling_size_MHz": 0.175, "highest_NQR_line_MHz": 0.132}, "H6": {"Vzz_1e21_V_per_m2": 3.13, "asymmetry": 0.16, "isotope": "2H", "quadrupole_coupling_size_MHz": 0.216, "highest_NQR_line_MHz": 0.171}, "H7": {"Vzz_1e21_V_per_m2": 2.71, "asymmetry": 0.01, "isotope": "2H", "quadrupole_coupling_size_MHz": 0.187, "highest_NQR_line_MHz": 0.141}, "H8": {"Vzz_1e21_V_per_m2": 2.72, "asymmetry": 0.01, "isotope": "2H", "quadrupole_coupling_size_MHz": 0.188, "highest_NQR_line_MHz": 0.142}, "H9": {"Vzz_1e21_V_per_m2": 2.77, "asymmetry": 0.05, "isotope": "2H", "quadrupole_coupling_size_MHz": 0.191, "highest_NQR_line_MHz": 0.146}, "H10": {"Vzz_1e21_V_per_m2": 2.93, "asymmetry": 0.08, "isotope": "2H", "quadrupole_coupling_size_MHz": 0.202, "highest_NQR_line_MHz": 0.156}, "H11": {"Vzz_1e21_V_per_m2": 2.75, "asymmetry": 0.02, "isotope": "2H", "quadrupole_coupling_size_MHz": 0.19, "highest_NQR_line_MHz": 0.144}, "H12": {"Vzz_1e21_V_per_m2": 2.67, "asymmetry": 0.01, "isotope": "2H", "quadrupole_coupling_size_MHz": 0.185, "highest_NQR_line_MHz": 0.139}, "H13": {"Vzz_1e21_V_per_m2": 2.8, "asymmetry": 0.03, "isotope": "2H", "quadrupole_coupling_size_MHz": 0.194, "highest_NQR_line_MHz": 0.146}, "H14": {"Vzz_1e21_V_per_m2": 2.93, "asymmetry": 0.07, "isotope": "2H", "quadrupole_coupling_size_MHz": 0.203, "highest_NQR_line_MHz": 0.156}, "H15": {"Vzz_1e21_V_per_m2": 2.76, "asymmetry": 0.02, "isotope": "2H", "quadrupole_coupling_size_MHz": 0.191, "highest_NQR_line_MHz": 0.144}, "H16": {"Vzz_1e21_V_per_m2": 3.25, "asymmetry": 0.21, "isotope": "2H", "quadrupole_coupling_size_MHz": 0.225, "highest_NQR_line_MHz": 0.18}, "H17": {"Vzz_1e21_V_per_m2": 2.73, "asymmetry": 0.02, "isotope": "2H", "quadrupole_coupling_size_MHz": 0.188, "highest_NQR_line_MHz": 0.142}, "H18": {"Vzz_1e21_V_per_m2": 2.77, "asymmetry": 0.01, "isotope": "2H", "quadrupole_coupling_size_MHz": 0.192, "highest_NQR_line_MHz": 0.144}, "O": {"Vzz_1e21_V_per_m2": -14.6, "asymmetry": 0.46, "isotope": "17O", "quadrupole_coupling_size_MHz": 9.07, "highest_NQR_line_MHz": 2.62}, "N1": {"Vzz_1e21_V_per_m2": -6.16, "asymmetry": 0.37, "isotope": "14N", "quadrupole_coupling_size_MHz": 3.05, "highest_NQR_line_MHz": 2.56}, "N2": {"Vzz_1e21_V_per_m2": -8.57, "asymmetry": 0.56, "isotope": "14N", "quadrupole_coupling_size_MHz": 4.23, "highest_NQR_line_MHz": 3.77}, "N3": {"Vzz_1e21_V_per_m2": -10.2, "asymmetry": 0.56, "isotope": "14N", "quadrupole_coupling_size_MHz": 5.05, "highest_NQR_line_MHz": 4.5}, "Cl": {"Vzz_1e21_V_per_m2": 34.2, "asymmetry": 0.09, "Vzz_axis": "towards a neighbouring C", "isotope": "35Cl", "quadrupole_coupling_size_MHz": 67.5, "highest_NQR_line_MHz": 33.8}}}, "structure": {"cell": {"a": 5.016, "b": 9.688, "c": 14.911, "alpha": 103.01, "beta": 92.42, "gamma": 90.19}, "sites": [["C", "2i", -0.0468, 0.2695, 0.5006], ["C", "2i", -0.0201, 0.3381, 0.419], ["C", "2i", 0.082, 0.7651, 0.6738], ["C", "2i", 0.1879, 0.1896, 0.7958], ["C", "2i", 0.2038, 0.6331, 0.9281], ["C", "2i", 0.293, 0.2745, 0.7425], ["C", "2i", 0.3263, 0.7924, 0.5006], ["C", "2i", 0.3063, 0.1989, 0.8834], ["C", "2i", 0.3316, 0.85, 0.6743], ["C", "2i", 0.3821, 0.9042, 0.5898], ["C", "2i", 0.3459, 0.1342, 0.1112], ["C", "2i", 0.3671, 0.6254, 0.1377], ["C", "2i", 0.4082, 0.1801, 0.0274], ["C", "2i", 0.4096, 0.7215, 0.9903], ["C", "2i", 0.5116, 0.3652, 0.7766], ["C", "2i", 0.4722, 0.71, 0.0825], ["H", "2i", 0.0166, 0.1205, 0.7716], ["H", "2i", -0.0048, 0.3478, 0.5648], ["H", "2i", 0.0063, 0.6803, 0.9357], ["H", "2i", 0.0921, 0.706, 0.7282], ["H", "2i", 0.0837, 0.161, 0.3094], ["H", "2i", 0.0914, 0.0593, 0.9446], ["H", "2i", 0.1582, 0.5731, 0.5737], ["H", "2i", 0.0999, 0.1849, 0.4976], ["H", "2i", 0.1919, 0.5291, 0.9449], ["H", "2i", 0.2054, 0.2738, 0.6749], ["H", "2i", 0.1807, 0.3826, 0.4189], ["H", "2i", 0.2479, 0.994, 0.5898], ["H", "2i", 0.2515, 0.6151, 0.8558], ["H", "2i", 0.2012, 0.5532, 0.1138], ["H", "2i", 0.3516, 0.8384, 0.4409], ["H", "2i", 0.2659, 0.8329, 0.8387], ["H", "2i", 0.4713, 0.7069, 0.4954], ["H", "2i", 0.5854, 0.9471, 0.5958], ["O", "2i", 0.1206, 0.0869, 0.1205], ["N", "2i", 0.2384, 0.1341, 0.9512], ["N", "2i", 0.4569, 0.8487, 0.8221], ["N", "2i", 0.5053, 0.8873, 0.7414], ["Cl", "2i", 0.3744, 0.5233, 0.2914]], "relaxed_in": "r²SCAN+rVV10", "starting_structure": "a measured one from the Crystallography Open Database"}, "ground_state": {"method": "r²SCAN+rVV10", "program": "dft", "energy_above_hull_meV_per_atom": 198, "magnetic_order": "none"}, "notes_on_the_results": {"notes": ["By Löwdin's projections, Cl's p orbital along the axis of Vzz holds 1.29 electrons, and the two across it 1.95 each on average. These counts move charge from anions to cations, so they compare only between sites with like neighbours, and to about 0.03 electron. In our tests such counts followed large changes of a gradient, but not always those of about 10%.", "Where the asymmetry is near 1, Vzz's sign and axis say little.", "The remaining notes are on the crystal's structure and ground state.", "The crystal's relaxation moved far from the starting structure.", "Its volume ends 8% smaller than in the measured structure from which it began. The calculation leaves out thermal and zero-point expansion."]}, "run_times": {"this_property": ["r²SCAN+rVV10 single point with electric field gradients (78 atoms, 60 k-points): 54 s on 16 vCPUs (Intel Xeon).", "r²SCAN+rVV10 single point (78 atoms, 60 k-points): 80 s on 16 vCPUs (Intel Xeon).", "Together these used 36 vCPU-minutes."]}}